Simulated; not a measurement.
{"formula": "Pt5Ag3", "space_group": "Amm2", "property": "relaxed structure and formation energy", "method": {"name": "r²SCAN", "program": "our DFT code", "known_error": "On alloys and other crystals with few anions or none in our tests, it missed measured formation enthalpies by 0.05 eV per atom and volumes by 1.5% on average. Its competing phases and elements may have used any of our builds. Put on one zero, their energies agreed within 0.13 meV per atom in nine of ten, but about one magnetic run in fifty ended in another state."}, "notes": ["A learned potential took the relaxation's first steps, and DFT finished it. No distortion of lower symmetry was looked for, except any that an order of spins or orbitals brings, so the crystal may be unstable against one.", "The values with spin–orbit coupling rest on a further run, with no atom moved. All the others leave it out. In our tests on six compounds, our DFT code and VASP differed by 0.01 eV per atom on average in the coupling's effect on the formation energy.", "The hull is built from a list of measured and predicted phases of these elements, in the same method. Most of those were relaxed by a learned potential and then loosely by DFT, which in a few left the potential's cell as it was.", "In our tests the cohesive energies of 22 transition metals missed by 0.4 eV per atom on average, and a compound carries its elements' errors in proportion.", "The states at the Fermi level are averaged over about 0.1 eV.", "A label such as Pt1 counts that element's sites, in the structure's order.", "The formation energy is relative to fcc Pt and fcc Ag.", "Our list of phases has no other structure of this formula, so none was compared."], "values": {"formation_energy_eV_per_atom": -0.036, "energy_above_hull_meV_per_atom": 26, "cohesive_energy_eV_per_atom": 4.66, "band_gap_eV": 0.0, "states_at_fermi_level_per_eV_per_atom": 0.84, "unenhanced_sommerfeld_coefficient_mJ_per_K2_per_mol_of_atoms": 1.99, "density_g_per_cm3": 16.99, "volume_Å3_per_atom": 15.87, "magnetic_order": "none", "formation_energy_with_spin_orbit_eV_per_atom": -0.024, "band_gap_with_spin_orbit_eV": 0.0, "states_at_fermi_level_with_spin_orbit_per_eV_per_atom": 0.78, "dimensions_of_bonding": 3, "is_polar": true, "nearest_neighbours_Å": {"Pt–Ag": 2.73, "Pt–Pt": 2.74, "Ag–Ag": 2.78}, "neighbours": {"Pt1": "6 Ag (1 at 2.73, 4 at 2.87 and 1 at 2.95 Å) and 6 Pt (2 at 2.78 and 4 at 2.80 Å) [cuboctahedron]", "Pt2": "8 Pt at 2.74 to 2.84 Å and 4 Ag (2 at 2.85 and 2 at 2.86 Å) [cuboctahedron]", "Pt3": "8 Pt (2 at 2.74, 2 at 2.78 and 4 at 2.80 Å) and 4 Ag (1 at 2.79, 1 at 2.90 and 2 at 2.92 Å) [cuboctahedron]", "Ag1": "6 Pt (1 at 2.73, 4 at 2.92 and 1 at 2.95 Å) and 6 Ag (2 at 2.78 and 4 at 2.79 Å) [cuboctahedron]", "Ag2": "4 Ag (2 at 2.78 and 2 at 2.79 Å) and 8 Pt at 2.79 to 2.90 Å [cuboctahedron]"}, "lowest_mixture_of_other_formulas": [{"formula": "PtAg", "space_group": "R-3m", "share_of_atoms": 0.75, "formation_energy_eV_per_atom": -0.082, "structure_is_from": "the Materials Project"}, {"formula": "Pt", "share_of_atoms": 0.25}], "energy_above_that_mixture_meV_per_atom": 26}, "structure": {"cell": {"a": 2.778, "b": 16.082, "c": 5.684}, "sites": [["Pt", "2a", 0, 0, 0], ["Pt", "4d", 0, 0.2472, 0.469], ["Pt", "4e", 0.5, 0.1298, 0.218], ["Ag", "2a", 0, 0, 0.4806], ["Ag", "4e", 0.5, 0.1226, 0.7272]], "relaxed_in": "r²SCAN", "before_relaxation": {"source": "a calculated one from the Alexandria database", "space_group": "Amm2", "cell": {"a": 2.823, "b": 16.006, "c": 5.775}, "sites": [["Pt", "2a", 0, 0, 0], ["Pt", "4d", 0, 0.247, 0.4695], ["Pt", "4e", 0.5, 0.1304, 0.2183], ["Ag", "2a", 0, 0, 0.4781], ["Ag", "4e", 0.5, 0.1227, 0.7285]]}}, "notes_on_the_results": {"notes": ["The relaxed crystal is itself among the listed phases, one from Alexandria.", "No lower state came from starting with parallel or opposed spins."]}, "run_times": {"relaxation_and_ground_state": ["The learned potential PET-MAD, first guess at the structure, which DFT may not use (8 atoms): 16 s on 4 vCPUs (AMD EPYC).", "Our DFT code, r²SCAN single point, 11 runs (8 atoms): from 13 s (64 k-points, spin-polarised) to 42 s (648 k-points) on 4 vCPUs (AMD EPYC), summing to 5.5 min.", "Our DFT code, r²SCAN relaxation, 2 runs (8 atoms): 12 s (320 k-points, 5 steps) and 18 s (648 k-points, 4 steps) on 16 vCPUs (AMD EPYC).", "Our DFT code, r²SCAN single point with band energies (8 atoms, 352 k-points, bands at 281 k-points): 18 s on 16 vCPUs (AMD EPYC).", "Our DFT code, r²SCAN single point with density of states (8 atoms, 144 k-points, 1,152-point k-mesh for the density of states): 34 s on 4 vCPUs (AMD EPYC).", "Our DFT code, r²SCAN+SOC single point with density of states (8 atoms, 144 k-points, 1,152-point k-mesh for the density of states): 36 s on 16 vCPUs (AMD EPYC).", "Together these used 48 vCPU-minutes."]}}